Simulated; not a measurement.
{"fragment": "CO", "formula": "CO", "covered_by": "CO*, 10 in the cell, or 9.9 a nm²", "face": "Rh(111)", "about": "Part of a network of reactions for the thermal atomic layer deposition of Rh on itself. The slab was cut from the crystal at rev-vdW-DF2's lattice (a = 3.811 Å), and is 6.6 Å thick, with its lowest 50% of atoms held. In rev-vdW-DF2's tests of this slab with Cl, CO and an adatom, a finer k-mesh than the energies' moved an energy of adsorption by up to 0.01 eV (0.6%), a wider cell (where the site was the same) by 0.04 eV (2.1%), and more held layers by 0.06 eV (3.0%), where the percentages are of those energies' mean size. The clean slab has no moment in rev-vdW-DF2, but r²SCAN+rVV10 has a magnetic state that is 3 meV an atom lower, which isn't used.", "method": "Plane-wave PAW DFT in our DFT code. rev-vdW-DF2 made the structures and vibrations, from starts that learned potentials proposed, and r²SCAN+rVV10, optB88-vdW and RPBE are single points on those structures. optB88-vdW is close kin to rev-vdW-DF2, so their agreement shows little. RPBE has no dispersion, so it binds large fragments too weakly, to the slab and to each other. A star marks what is adsorbed. Energies are electronic, with no zero-point energy unless they say so. PET-MAD ran with D3 dispersion. The slab is Rh64, with its lowest 32 atoms held, in a cell of 1.01 nm² by 22.5 Å, with a dipole correction. Its k-mesh is 2×2 shifted for structures and 3×3 shifted for energies, which are extrapolated from a Gaussian smearing of 0.2 eV. Each energy had a search for lower electronic states. rev-vdW-DF2's also tested for a magnet, and the other methods have spin only where it found one. In a bond or a structure the slab's atoms are marked (s) and the layer's (l), and z is from the slab's highest atom under the layer alone. Atoms count as bonded within 1.22 times the sum of their covalent radii plus 0.1 Å, and hollows of different stacking aren't told apart. Wavenumbers are with the slab held still, so by the reduced mass the stretch of a bond to one of its atoms is too low, by up to about half where that atom is much the lighter. The layer is held still too, so the stretch of a heavy atom's bond to one of its light atoms can be several times too low. The layer's copies are spectators, and whatever the equation names is added to them. Every structure has that same count, which stay whole on the slab but are arranged anew, and its energy is taken against the layer alone, as its own search arranged it, which needn't be the lowest way. What is added can squeeze the spectators into the rest of a small cell, which can cost more than on a wide face at this coverage. Only a metal atom that is added, bare or in a complex, may bond to spectators, and not if one of its ligands is their like. Any other bond to one counts as another species, and so as another step. Whether such a layer would form, or last at a process's temperature, isn't tested here.", "the_layer_alone_in_rev-vdW-DF2": {"copies_by_their_bonds": {"C to 3 Rh": 6, "C to 2 Rh": 2, "C to 1 Rh": 2}}, "known_errors": ["Against 9 binding energies of H, O and small molecules on Ru, Rh and Ir, derived from measurements, the mean absolute error was 0.33 eV (29% of the mean size) in rev-vdW-DF2, 0.49 (43%) in r²SCAN+rVV10, 0.33 (29%) in optB88-vdW and 0.29 (25%) in RPBE. In rev-vdW-DF2, all of them were too strong. RPBE's error is mostly that of NH₃ and two alkanes, which it binds too weakly or not at all. In rev-vdW-DF2, 7 differences between them of over 0.2 eV (0.61 on average) were 25% off, and 100% had the right sign. So rev-vdW-DF2 missed our pass mark (0.2 eV and 25%, with differences under 50% off and 85% right in sign). Trends between faces are barely tested. No measured case had a halogen, a precursor or a large ligand, or was on Mo or a compound.", "That check is of clean faces. Among spectators only two values were checked, water's binding among O on Ru and CO's barrier to burning among O on Rh (with 0.44 of a layer, against the measured 0.5), and the mean absolute error was 0.18 eV (20% of the mean size) in rev-vdW-DF2, 0.33 (37%) in r²SCAN+rVV10, 0.18 (21%) in optB88-vdW and 0.27 (30%) in RPBE. These are too few for a pass.", "A lower arrangement may exist. A fragment that is no step's reactant has seldom had such a start.", "Of 161 random states and tops on covered faces, a search twice as long from another seed found one lower by over 0.1 eV for 29 (18%), by 1.12 eV at most, and only a higher one for 25. It found one for 1 of the 2 that had none.", "In 14 random cases with no spin in the narrower cells, VASP's r²SCAN+rVV10 gave the saddles' heights over their two ends within 0.008 eV of this program's on average (1.0% of their mean size), and 0.04 eV at worst."], "search": "The learned potential PET-MAD relaxed 72 starts, and then 32 changes to the lowest. Another learned potential relaxed the lowest again. DFT relaxed 5 of the proposed structures.", "reaction": "CO(g) → CO*", "its_energy_eV": {"covered": {"rev-vdW-DF2": -1.53, "r²SCAN+rVV10": -1.77, "optB88-vdW": -1.5, "RPBE": -0.71, "range": "1.06 eV, 77% of their mean size (0.27 eV without RPBE)", "signs": "agree"}, "clean": {"rev-vdW-DF2": -2.1, "r²SCAN+rVV10": -2.3, "optB88-vdW": -2.0, "RPBE": -1.58}}, "rise_from_the_clean_face_eV": {"rev-vdW-DF2": 0.57, "r²SCAN+rVV10": 0.53, "optB88-vdW": 0.5, "RPBE": 0.87, "range": "0.37 eV, 60% of their mean size (0.07 eV without RPBE)", "signs": "agree"}, "in_rev-vdW-DF2": {"bonded": "C to 1 Rh", "bonded_on_the_clean_face": "C to 3 Rh", "bonds_to_the_slab_Å": {"C1–Rh(s)": [1.86]}, "own_bonds_Å": {"C1–O2": 1.15}, "bader_charge_e": -0.01, "bader_charges_e": {"C1": 1.03, "O2": -1.03}, "work_function_eV": {"the_layer_alone": 7.07, "with_it": 7.06}, "wavenumbers_cm-1": "106 110 416 422 423 2041", "to_the_nearest_spectators_Å": ["C1–C(l) 3.13", "C1–C(l) 3.15", "C1–C(l) 3.17"], "structure_Å": "C1 0.00 0.00 1.78; O2 -0.01 0.01 2.92; Rh(s) 0.02 -0.02 -0.08; C(l) 0.02 3.09 1.29; C(l) -2.70 -1.56 1.35; C(l) 0.03 -3.14 1.36"}, "run_times": ["a search for a fragment's layers with the learned potential PET-MAD (104 atoms): 1,546 s on 16 vCPUs (AMD EPYC).", "anneals by molecular dynamics, and relaxations with a learned potential, and not DFT (84 atoms): 80 s on one shared H100.", "relaxations with a learned potential, and not DFT, 2 runs (84 to 86 atoms): 1 to 2 s each on one shared H100.", "rev-vdW-DF2 relaxation of a slab in our DFT code, 9 runs (84 to 86 atoms): 51 to 304 s each on 16 vCPUs (AMD EPYC, Intel Xeon).", "rev-vdW-DF2 single point on a slab in our DFT code, with a search for lower electronic states, 5 runs (84 to 86 atoms): 41 to 325 s each on 16 vCPUs (AMD EPYC, Intel Xeon).", "a search for a fragment's poses with the learned potential PET-MAD (66 atoms): 106 s on 16 vCPUs (AMD EPYC).", "a search for a fragment's poses among spectators with the learned potential PET-MAD (86 atoms): 487 s on 16 vCPUs (Intel Xeon).", "r²SCAN+rVV10 single point on a slab in our DFT code, with a search for lower electronic states, 2 runs (84 to 86 atoms): 127 to 284 s each on 16 vCPUs (AMD EPYC, Intel Xeon).", "optB88-vdW single point on a slab in our DFT code, with a search for lower electronic states, 2 runs (84 to 86 atoms): 64 to 163 s each on 16 vCPUs (AMD EPYC, Intel Xeon).", "RPBE single point on a slab in our DFT code, with a search for lower electronic states, 2 runs (84 to 86 atoms): 76 to 132 s each on 16 vCPUs (Intel Xeon).", "rev-vdW-DF2 force constants of an adsorbate by finite differences in our DFT code (86 atoms): 524 s on 16 vCPUs (Intel Xeon)."]}